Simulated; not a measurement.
{"formula": "C26H20N2", "space_group": "C2", "property": "refractive index and optical absorption", "method": {"name": "r²SCAN+rVV10 by independent particles, moved to HSE06's gap, without excitons, local fields, phonons or spin–orbit coupling", "program": "dft", "known_error": "In our tests on three crystals of molecules or rare-gas atoms the refractive index was 6 to 9% too high, partly because their relaxed cells are denser than the measured ones."}, "notes": ["Local fields, which are strong in a molecule or a molecular ion, would lower the index most along its bonds, and can halve the birefringence.", "The onsets rest on HSE06's gap, which is too narrow in such crystals, and leave out excitons, which lower a real edge and so take back much of that error, or reverse it. In our two tests, that gap lay 0.3 and 0.4 eV above the measured edge of absorption.", "Coordinates of k are in the reciprocal axes of the conventional cell."], "caution": "The crystal's structure or ground state is in some doubt; see the notes after the results.", "values": {"refractive_index_at_long_wavelengths": 1.95, "electronic_permittivity": 3.8, "refractive_index_at_589_nm": 2.11, "refractive_index_at_589_nm_by_polarisation": {"at 38° from a": 1.7, "along b": 2.14, "at 50° from c": 2.42}, "birefringence_at_long_wavelengths": 0.514, "birefringence_at_589_nm": 0.716, "abbe_number": null, "onset_of_direct_absorption_at_1_per_μm_eV": 2.53, "onset_above_band_gap_eV": 0.0, "onset_of_direct_absorption_at_10_per_μm_eV": 2.84, "direct_absorption_at_589_nm_per_μm": 0, "efficiency_of_an_ideal_solar_cell_0.5_μm_thick_by_direct_absorption_percent": 11.9}, "structure": {"cell": {"a": 19.692, "b": 8.742, "c": 5.22, "beta": 101.27}, "sites": [["C", "2a", 0, 0, 0], ["C", "2a", 0, 0.1608, 0], ["C", "4c", 0.0278, 0.411, 0.1238], ["C", "4c", 0.0414, 0.2494, 0.1968], ["C", "4c", 0.0425, 0.9269, 0.2148], ["C", "4c", 0.0804, 0.0137, 0.4138], ["C", "4c", 0.0809, 0.175, 0.408], ["C", "4c", 0.106, 0.6404, 0.6497], ["C", "4c", 0.1089, 0.5447, 0.4365], ["C", "4c", 0.1645, 0.666, 0.8402], ["C", "4c", 0.1723, 0.476, 0.4218], ["C", "4c", 0.2087, 0.1312, 0.9706], ["C", "4c", 0.2282, 0.5997, 0.8247], ["C", "4c", 0.2306, 0.5031, 0.6136], ["H", "4c", 0.0443, 0.8028, 0.2206], ["H", "4c", 0.057, 0.6921, 0.6663], ["H", "4c", 0.1112, 0.9558, 0.5803], ["H", "4c", 0.1124, 0.2375, 0.5667], ["H", "4c", 0.1608, 0.7395, 1.0049], ["H", "4c", 0.1622, 0.0829, 0.0232], ["H", "4c", 0.1758, 0.4042, 0.2556], ["H", "4c", 0.2009, 0.2543, 0.9394], ["H", "4c", 0.2145, 0.0838, 0.7824], ["H", "4c", 0.2208, 0.9487, 0.4016], ["N", "4c", 0.0518, 0.5362, 0.2315]], "relaxed_in": "r²SCAN+rVV10", "starting_structure": "a measured one from the Crystallography Open Database"}, "ground_state": {"method": "r²SCAN+rVV10", "program": "dft", "energy_above_hull_meV_per_atom": 180, "magnetic_order": "none"}, "notes_on_the_results": {"notes": ["Every transition is moved up by 0.71 eV, which makes the least direct gap 2.53 eV, as in HSE06. That is also its band gap.", "The transition across r²SCAN+rVV10's least direct gap, at the zone-boundary point k = (0.5, 0.5, −0.5), is weak: its Kane energy 2|p|²/m is 0.20 eV, as a mean over polarisations. The first transition at that point whose mean Kane energy is 1 eV or more lies 1.93 eV higher.", "Some polarisation reaches 1 per μm at 2.53 eV, and at 3.85 eV all of them do, a spread of 1.31 eV. The first polarisation lies at 44° from a and the last at 20° from c, 77° apart.", "Up to 10 eV, the mean ε₂, smoothed by 0.1 eV, has peaks of 2.0 at 3.1 eV, 5.6 at 4.6 eV, 4.3 at 5.1 eV and 2.9 at 6.4 eV.", "The mean index rises by 0.3647 from 656 to 486 nm, for an Abbe number of 3.0, which doesn't count, since the crystal absorbs at or near those wavelengths.", "Sunlight (AM1.5G) offers 5.8 mA/cm² above the band gap of 2.53 eV, of which a film 500 nm thick on a mirror, with no reflection at its front, absorbs 5.8. With only the radiative loss of a perfect absorber with that gap, a film's efficiency would be 11.9%.", "The remaining notes are on the crystal's structure and ground state.", "Its volume ends 8% smaller and its cell's c ends 6% shorter than in the measured structure from which it began. The calculation leaves out thermal and zero-point expansion.", "In our tests on crystals of molecules, so narrow a gap in r²SCAN+rVV10 was typically 25 to 40% narrower than HSE06's, which may itself be too narrow."]}, "run_times": {"this_property": ["HSE06 single point with band energies (48 atoms, 30 k-points, bands at 4 k-points): 40 s on 16 vCPUs (AMD EPYC).", "r²SCAN+rVV10 single point with independent-particle optics (48 atoms, 48 k-points, 178 bands, k·p interpolation between the k-points): 38 s on 16 vCPUs (AMD EPYC).", "r²SCAN+rVV10 single point with independent-particle optics (48 atoms, 48 k-points, 1 k-point for the optics, 62 empty bands): 31 s on 16 vCPUs (AMD EPYC).", "Together these used 29 vCPU-minutes."]}}